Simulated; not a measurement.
{"formula": "Sc5HfCo6", "space_group": "Cmmm", "property": "electric field gradients and quadrupole couplings", "method": {"name": "r²SCAN", "program": "dft", "known_error": "In our tests on 74 crystals, none a known magnet or with a U, 83 quadrupole couplings lay typically 10% from the measured ones, but small ones can be far off, and in four salts with nearly degenerate d orbitals Fe's Mössbauer splittings were mostly 1.6 to 3 times too large."}, "notes": ["The gradients are for atoms at rest. Vzz is the tensor's principal value of largest size. A coupling is the size of eQVzz/h, for the isotope's tabulated quadrupole moment Q (Stone, IAEA, INDC(NDS)-0833, 2021). A site's number counts its element's sites in the structure's order.", "Spin–orbit coupling is left out, which can move the gradients at and beside Hf. In our tests it moved some heavy elements' by next to nothing, and Bi's in Bi₂Se₃ by over half.", "The gradients are those of the magnetic state, whose order, uneven filling of the orbitals or slight distortion can give a site a gradient or an asymmetry that the structure's symmetry forbids. Where it makes a site's atoms differ, the largest is given. An NQR line leaves out the hyperfine field of that order, which would split it.", "The remaining notes are on the crystal's structure and ground state.", "r²SCAN puts the magnetic metals Cr, Fe and Co too low in energy beside many of their compounds, so one that has been made can seem unstable, most of all where that element is among its competing phases.", "r²SCAN can give a metal moments that are too large, or that the real one lacks, and can choose the wrong order."], "caution": "Some of these results are doubtful; see the notes after them.", "structure": {"cell": {"a": 4.44, "b": 13.321, "c": 6.285}, "sites": [["Sc", "2a", 0, 0, 0], ["Sc", "4i", 0, 0.3332, 0], ["Sc", "4j", 0, 0.332, 0.5], ["Hf", "2d", 0, 0, 0.5], ["Co", "4l", 0, 0.5, 0.2558], ["Co", "8n", 0, 0.1645, 0.2518]], "relaxed_in": "r²SCAN", "starting_structure": "a calculated one from the Alexandria database"}, "values": {"sites": {"Sc1": {"Vzz_1e21_V_per_m2": -0.5, "asymmetry": 0.94, "Vzz_axis": "along c", "isotope": "45Sc", "quadrupole_coupling_size_MHz": 2.67, "highest_NQR_line_MHz": 0.519}, "Sc2": {"Vzz_1e21_V_per_m2": -0.13, "asymmetry": 0.83, "Vzz_axis": "along a", "isotope": "45Sc", "quadrupole_coupling_size_MHz": 0.711, "highest_NQR_line_MHz": 0.141}, "Sc3": {"Vzz_1e21_V_per_m2": 0.22, "asymmetry": 0.08, "Vzz_axis": "along c", "isotope": "45Sc", "quadrupole_coupling_size_MHz": 1.15, "highest_NQR_line_MHz": 0.247}, "Hf": {"Vzz_1e21_V_per_m2": null}, "Co1": {"Vzz_1e21_V_per_m2": null}, "Co2": {"Vzz_1e21_V_per_m2": null}}}, "ground_state": {"method": "r²SCAN", "program": "dft", "energy_above_hull_meV_per_atom": 1, "magnetic_order": "ferromagnetic"}, "notes_on_the_results": {"notes": ["In 10²¹ V/m², Vzz comes out as +0.03 (asymmetry 0.61) at Hf, −0.31 (asymmetry 0.88) at Co1 and +0.21 (asymmetry 0.08) at Co2. That isn't given as a value, since it changes much with the k-points.", "At Sc1, a coarser mesh of k-points changes the gradient by 6%.", "At Sc2, a coarser mesh of k-points changes the gradient by 24%.", "At Sc3, a coarser mesh of k-points changes the gradient by 20%.", "Where the asymmetry is near 1, Vzz's sign and axis say little."]}, "run_times": {"this_property": ["r²SCAN single point with electric field gradients, 2 runs (12 atoms, spin-polarised): 49 s (480 k-points) and 1.8 min (1,050 k-points) on 16 vCPUs (AMD EPYC)."]}}